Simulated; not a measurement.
{"formula": "ZnScCrO4", "space_group": "Imma", "property": "band gap", "method": {"name": "HSE06, without phonons or spin–orbit coupling", "program": "dft", "known_error": "In our tests on 44 magnetic insulators of 3d metals, HSE06 missed the measured gap, mostly an edge of absorption, by 0.7 eV on average, and was usually too wide."}, "notes": ["Whether the gap is direct is judged in the zone of the magnetic cell, which is twice as large as the crystal's primitive cell and folds its bands.", "Excitations within a partly filled d shell can absorb light far below this gap.", "The remaining notes are on the crystal's structure and ground state.", "r²SCAN+U can choose the wrong magnetic order, or give one to a crystal that really has none."], "structure": {"cell": {"a": 5.943, "b": 6.125, "c": 8.505}, "sites": [["Zn", "4e", 0, 0.25, 0.6229], ["Sc", "4a", 0, 0, 0], ["Cr", "4c", 0.25, 0.25, 0.25], ["O", "8h", 0, 0.0257, 0.2467], ["O", "8i", 0.2356, 0.25, 0.0149]], "relaxed_in": "r²SCAN+U (U = 1 eV on Cr)", "starting_structure": "a calculated one from the Alexandria database"}, "values": {"band_gap_eV": 4.63, "gap_type": "indirect", "least_direct_gap_eV": 4.76, "sizes_of_the_largest_moments_within_atomic_spheres_μB": {"Cr": 2.46}}, "ground_state": {"method": "r²SCAN+U", "program": "dft", "energy_above_hull_meV_per_atom": 35, "band_gap_eV": 3.16, "magnetic_order": "antiferromagnetic"}, "run_times": {"this_property": ["HSE06 single point with band energies (28 atoms, 24 k-points, bands at 7 k-points, spin-polarised): 1.8 min on 16 vCPUs (AMD EPYC)."]}}